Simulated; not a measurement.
{"subject": "Diffusion of one Au adatom on Ni(111) under 1.5% of biaxial tension", "series": ["Adatoms on Ni(111) under 1.5% of biaxial tension, in which the adatom changes", "Au adatoms on Ni(111), under strain, in which the biaxial strain changes"], "substrate": "The cell has Ni₆₄ and one adatom, in 10.20 × 10.20 Å at 60°, and is 22.0 Å high. It was cut from the fcc crystal (a = 3.554 Å in RPBE), with close-packed rows along x, and its lowest 32 atoms are held. In RPBE the slab's moments of over 0.3 μB are all parallel. The clean slab was relaxed in each semilocal method, also from one random shake, which found nothing lower by over 0.02 eV. No other reconstruction was tried, whatever the real face does.", "method": {"RPBE": "Plane-wave PAW in the DFT code, with a cutoff of 420 eV (the middle of a smooth one), 3 × 3 k-points centred on Γ, Gaussian smearing of 0.15 eV extrapolated to zero, and a dipole correction. Spin is collinear, with a free moment. Each site and saddle is converged to 0.03 eV/Å on DFT's own forces, and each saddle's DFT curvature along its path is negative or nearly zero, unless a doubt says otherwise. Forces had an SCF tolerance of 1e-6 eV an atom, which is looser than the default. Each energy had the default, and the program's search for lower electronic states. In a magnetic slab that search keeps the order of the slab's moments.", "r²SCAN+rVV10": "Converged in the same way at its own lattice constant (-2.5%), with a cutoff of 510 eV. Its points began at RPBE's, and it had no search of its own for other sites or paths.", "search": "The learned potential PET-OMat-S v1.0.0, corrected to this case's 9 RPBE points, proposed the structures. From 6 unlike places it found 2 sites and traced 1 path between sites, and 4 exchanges with one surface atom, of which DFT followed the lowest if it came within about 0.6 eV of the hops. Every energy here is DFT's, but which sites a saddle joins, and the stability of each point in other directions, rest on that corrected potential. An exchange that DFT didn't follow can still end far below the adatom's lowest site.", "left_out": "The energies have no zero-point or thermal part, and no spin–orbit coupling. The cell is neutral, and the surface has no defects but those named."}, "known_errors": ["No measurement on a strained, capped, alloyed or partly covered metal was compared. Against 87 measured barriers on flat faces, mostly of metals, r²SCAN+rVV10's median error is 26% (0.08 eV), more often too high than too low, which misses our mark of 20%. Between cases that share an adatom or a substrate and differ by over 0.1 eV, it has the right order in 169 of 186 pairs, with a mean error of 47% of the mean difference. The measurements have errors too, and those of different laboratories sometimes differ severalfold. On the 67 that all three have, the median errors are 25% in r²SCAN+rVV10, 26% in PBEsol and 19% in RPBE.", "Against 26 measured adsorption energies of metal atoms, nearly all on metals, r²SCAN+rVV10's median error is 26% (0.53 eV; always guessing the measured median gives 15%), and it binds too strongly in 21. That misses our mark of 10%.", "A harder search from other starts, begun on another potential, was made for 24 random cases of this sort. It changed none of 31 barriers by over 0.03 eV, and 2 more had a value in only one of the searches. Rearranged structures are only met by chance, and it met one over 0.1 eV below the usual search's lowest in 1 of those cases. In one its lowest site was 1.6 eV (20%) higher.", "In 15 random cases on flat metals, two more layers with a finer k-mesh and more vacuum changed barriers by a mean of 0.01 eV (2% of their mean size) and at most 0.03 eV, and adsorption energies by a mean of 0.04 eV (1% or less of their mean size) and at most 0.14 eV. In 1 case the larger cell gave no barrier. In one more the two cells' lowest sites were unlike structures, 2.8 eV apart.", "In 11 random cases on flat metals, a wider cell changed barriers by a mean of 0.01 eV (3% of their mean size) and at most 0.07 eV, and adsorption energies by a mean of 0.04 eV (1% of their mean size) and at most 0.11 eV. In one more the two cells' lowest sites were unlike structures, 1.1 eV apart."], "meanings": "An adsorption energy is from the clean slab and the free atom, and is negative where the atom binds. A barrier for hopping is the highest saddle on the lowest route that was found from the adatom's lowest site to a copy of it, less that site's energy. A structure counts as rearranged, and not as a site, if an atom of the slab has left its place, or if the adatom lies over 2 Å below where it would touch the slab from above (by covalent radii).", "energies_eV": {"barrier for hopping, in the easiest direction": {"RPBE": 0.084, "r²SCAN+rVV10": 0.111}, "adsorption energy": {"RPBE": -2.576, "r²SCAN+rVV10": -3.629}}, "rates_per_second": {"about": "At 25, 100, 250 and 400 °C, for crossing one copy of that saddle from the site that its barrier counts from, by transition-state theory with no tunnelling or recrossing. Every method takes RPBE's prefactors, which treat the adatom alone, on a held slab, as a quantum harmonic oscillator. The prefactors haven't been checked against measurements, and an error of 0.1 eV in a barrier changes a rate 49-fold at 25 °C and 5.6-fold at 400 °C.", "hopping, in the easiest direction": {"prefactor": "1.0e12, 1.0e12, 1.0e12, 1.0e12 (from vibrations of 1.3, 1.4 and 3.2 THz at the site, and 1.8 and 3.2 THz across the saddle)", "RPBE": "3.9e10, 7.5e10, 1.6e11, 2.4e11", "r²SCAN+rVV10": "1.4e10, 3.2e10, 8.7e10, 1.5e11"}}, "routes_in_RPBE": {"barrier for hopping, in the easiest direction": "Routes of this height span the whole plane. On the corrected potential one of them has 2 moves, of 1.5 and 1.5 Å, and advances by (1.3, 2.2) Å."}, "sites_and_saddles_in_RPBE": {"lowest site": {"place": "an fcc hollow (above no atom of the second layer)", "nearest_neighbours_A": "3 Ni at 2.57", "height_over_the_clean_slab's_outermost_atom_A": 2.09, "most_displaced_atom_of_the_slab": "Ni, by 0.05 Å", "adatom's_Bader_charge_e": -0.29, "adatom's_Hirshfeld_moment_muB_along_the_top_layer's": 0.06, "change_in_the_work_function_eV": -0.16, "atoms_around_the_adatom_A": "Au 0.00 0.00 0.00; Ni 1.31 -0.76 -2.07; Ni 0.00 1.52 -2.07; Ni -1.31 -0.76 -2.07; Ni 2.56 1.48 -2.08; Ni 0.00 -2.96 -2.08; Ni -2.56 1.48 -2.08"}, "saddle of the hop": {"energy_over_the_lowest_site_eV": 0.084, "place": "a bridge", "nearest_neighbours_A": "2 Ni at 2.51, 1 Ni at 2.95", "height_over_the_clean_slab's_outermost_atom_A": 2.1, "most_displaced_atom_of_the_slab": "Ni, by 0.08 Å", "adatom's_Bader_charge_e": -0.28, "adatom's_Hirshfeld_moment_muB_along_the_top_layer's": 0.05, "change_in_the_work_function_eV": -0.14, "adatom's_rough_share_of_the_motion_along_the_path": 0.97, "atoms_around_the_adatom_A": "Au 0.00 0.00 0.00; Ni 0.64 -1.19 -2.12; Ni -0.71 1.14 -2.12; Ni 1.85 1.07 -2.04; Ni -1.93 -1.12 -2.05; Ni 0.60 3.31 -2.09; Ni 3.17 -1.14 -2.09; Ni -3.25 1.09 -2.10; Ni -0.68 -3.36 -2.10; Ni 0.59 0.34 -4.11"}, "other site 1": {"energy_over_the_lowest_site_eV": 0.03, "place": "an hcp hollow (above an atom of the second layer)", "nearest_neighbours_A": "3 Ni at 2.57", "height_over_the_clean_slab's_outermost_atom_A": 2.11, "most_displaced_atom_of_the_slab": "Ni, by 0.04 Å", "adatom's_Bader_charge_e": -0.28, "adatom's_Hirshfeld_moment_muB_along_the_top_layer's": 0.06, "change_in_the_work_function_eV": -0.15, "atoms_around_the_adatom_A": "Au 0.00 0.00 0.00; Ni 1.30 0.75 -2.09; Ni -1.30 0.75 -2.09; Ni 0.00 -1.51 -2.09; Ni 0.00 2.95 -2.10; Ni 2.56 -1.48 -2.10; Ni -2.56 -1.48 -2.10; Ni 0.00 0.00 -4.11"}}, "clean_surface": {"work_function_eV": {"RPBE": 4.81, "r²SCAN+rVV10": 4.9}, "top_layer's_d_band_centre_from_the_Fermi_level_eV": {"RPBE": {"Ni": -1.37}}, "largest_Hirshfeld_moment_of_an_atom_muB": {"RPBE": 0.71, "r²SCAN+rVV10": 0.85}}, "free_atom": {"moment_muB": {"RPBE": 1.0, "r²SCAN+rVV10": 1.0}}, "run_times": ["r²SCAN+rVV10 relaxation of a bulk metal in the DFT code (1 atoms): 9 s on 8 vCPUs (AMD EPYC).", "r²SCAN+rVV10 relaxation of a clean slab (64 atoms): 590 s on 16 vCPUs (AMD EPYC).", "RPBE relaxation of a bulk metal in the DFT code (1 atoms): 8 s on 8 vCPUs (AMD EPYC).", "RPBE relaxation of a clean slab, 2 runs (64 atoms): 48 to 397 s each on 16 vCPUs (AMD EPYC, Intel Xeon).", "search for sites and paths on the learned potential PET-OMat-S v1.0.0 (65 atoms): 80 s on 8 vCPUs (Intel Xeon).", "RPBE single points that steer the search in the DFT code, 3 runs (65 atoms): 10 to 15 s each on one H100.", "search for sites and paths on the learned potential PET-OMat-S v1.0.0, corrected to the DFT points so far, 2 runs (65 atoms): 83 to 115 s each on 8 vCPUs (AMD EPYC, Intel Xeon).", "RPBE points that settle a minimum, and its search for lower states, in the DFT code, 2 runs (65 atoms): 24 to 31 s each on one H100.", "RPBE points that settle a saddle, and its search for lower states, in the DFT code (65 atoms): 28 s on one H100.", "RPBE single point of a clean slab, with the search for lower states, in the DFT code (64 atoms): 233 s on 16 vCPUs (Intel Xeon).", "RPBE states of a free atom in the DFT code (1 atoms): 9 s on 8 vCPUs (AMD EPYC).", "RPBE single points for the adatom's vibrations in the DFT code, 2 runs (65 atoms): 25 to 26 s each on one H100.", "r²SCAN+rVV10 single point of a clean slab, with the search for lower states, in the DFT code (64 atoms): 931 s on 16 vCPUs (Intel Xeon).", "r²SCAN+rVV10 states of a free atom in the DFT code (1 atoms): 33 s on 8 vCPUs (AMD EPYC).", "r²SCAN+rVV10 points that settle a minimum, and its search for lower states, in the DFT code, 2 runs (65 atoms): 37 to 39 s each on one H100.", "r²SCAN+rVV10 points that settle a saddle, and its search for lower states, in the DFT code (65 atoms): 73 s on one H100."]}